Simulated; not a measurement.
{"material": "amorphous Sb₁₄In₇Ge₅Se₇₄", "family": "infrared chalcogenide glasses", "design": {"base": "Se", "second": "Sb", "second_percent": 14, "third": "Ge", "third_percent": 5, "fourth": "In", "fourth_percent": 7}, "nominal_atomic_percent": {"Ge": 5.0, "In": 7.0, "Sb": 14.0, "Se": 74.0}, "method": "One cell of this glass, which learned potentials quenched from the melt and DFT then relaxed. One cell's values scatter about the glass's. The melts were cooled under a load, which was chosen to bring six trial glasses near their measured densities. So fast a quench leaves more disorder than a real glass has, and the composition may really crystallise or unmix. VASP then calculated the cells in r²SCAN+rVV10 at one k-point, without spin. A cell counts as relaxed if no force is over 0.15 eV/Å. A learned potential proposes how the ions follow a strain or a field, and directions in which it slides are pinned. That can leave one cell's modulus a fifth too high. The moduli are Voigt's averages, an upper bound. Neighbours are counted within 0.4 Å of the sum of their covalent radii but not across four-membered rings, and their means are over the atoms. The mean bond length averages each kind of bond's median. The formation energy is from the elements' crystals and molecules, whose runs had their own cutoff and k-meshes, with no correction. The electrons' responses are plain r²SCAN's. The spectrum is of independent electrons on a finer mesh, with the empty bands raised by HSE06's shift. Tauc's line is fitted where α is 100,000 to 400,000 per cm. The index is at 1550 nm, from that spectrum alone. The index leaves out the defects' absorption, below the Tauc gap or under 0.25 eV in r²SCAN. A nearly gapless cell's index can be a fifth from the others'.", "check_against_measurements": {"summary": "Against measurements on chalcogenide films and glasses, this method's mean error, and its root-mean-square error in a change, were: density 3% low and 4% (32 cases, and 1 with no value); Young's modulus 14% low and 20% (32 cases); index 7% high and 11% (18 cases); dielectric constant κ 4% high and 24% (8 cases, and 2 with no value); Tauc gap 22% low and 29% (27 cases). Over amorphous materials of all sorts, they were 1% high and 2% for 50 bond lengths, and 1% high and 13% for 53 coordination numbers. Between like materials the Tauc gap did no better than predicting no change. There were too few cases to judge dielectric constant κ. No formation energy or thermal conductivity was compared.", "properties": {"density": {"bar": "met", "least_change_taken_as_resolved": "10%"}, "Young's modulus": {"bar": "missed, with an error in a change of 20%, against a bar of 13% and 44% for predicting no change", "least_change_taken_as_resolved": "22%"}, "refractive index": {"bar": "missed, with an error in a change of 11%, against a bar of 3.5% and 22% for predicting no change", "least_change_taken_as_resolved": "13%"}, "mean bond length": {"bar": "missed, with an error in a change of 2.7% among films, against a bar of 2% and 22% for predicting no change", "least_change_taken_as_resolved": "4%"}, "mean coordination number": {"bar": "missed, with an error in a change of 13% (15% among films), against a bar of 10% and 69% for predicting no change", "least_change_taken_as_resolved": "17%"}}, "failed": {"Tauc gap, between like materials": "an error in a change of 29%, against a bar of 9% and 24% for predicting no change"}}, "atoms_in_the_cell": {"Ge": 5, "In": 7, "Sb": 13, "Se": 72}, "density_g_per_cm3": 4.723, "youngs_modulus_gpa": 17.264, "mean_coordination": 2.784, "mean_bond_length_angstrom": 2.57, "formation_energy_ev_per_atom": -0.171, "static_dielectric_constant": 15.68, "refractive_index": 2.866, "tauc_gap_ev": 1.495, "bulk_modulus_gpa": 12.82, "shear_modulus_gpa": 6.767, "electronic_dielectric_constant": 8.112, "hse06_gap_between_levels_at_gamma_ev": 0.622, "failures": [], "structure_from_the_learned_potential": {"cubic_cell_side_angstrom": 14.195, "positions_angstrom": {"Ge": [[11.72, 3.124, 12.649], [9.488, 3.269, 1.135], [1.712, 8.227, 14.141], [4.81, 6.841, 8.89], [14.189, 2.127, 6.46]], "In": [[10.516, 10.385, 11.841], [13.316, 11.023, 9.606], [6.904, 7.431, 6.287], [12.955, 9.829, 5.925], [7.265, 9.935, 13.864], [10.092, 7.961, 4.292], [13.967, 11.314, 13.574]], "Sb": [[7.038, 10.377, 3.455], [7.369, 8.638, 10.419], [13.345, 8.393, 2.165], [9.389, 4.895, 10.778], [10.358, 9.231, 8.253], [5.487, 13.186, 1.583], [7.255, 4.221, 3.836], [2.42, 12.742, 7.955], [3.365, 0.014, 12.981], [13.154, 5.743, 4.76], [3.172, 9.57, 11.417], [10.258, 11.553, 1.365], [2.778, 2.339, 3.675]], "Se": [[0.757, 7.481, 4.123], [11.444, 6.246, 2.811], [13.812, 13.254, 1.195], [13.845, 4.092, 7.744], [8.884, 6.964, 8.934], [2.438, 2.87, 10.157], [4.454, 11.004, 5.859], [11.823, 3.219, 0.806], [3.454, 4.884, 3.519], [6.628, 5.702, 0.438], [9.374, 2.775, 3.428], [12.056, 8.735, 10.259], [2.156, 11.899, 12.394], [2.858, 13.887, 1.301], [6.301, 1.848, 1.83], [8.968, 5.462, 0.331], [0.343, 3.102, 3.018], [11.861, 9.746, 14.17], [8.231, 12.766, 2.734], [5.889, 13.996, 9.103], [8.996, 3.031, 7.5], [3.757, 8.919, 4.938], [5.268, 10.472, 1.329], [1.469, 10.44, 8.705], [0.805, 6.129, 0.72], [8.631, 9.549, 5.799], [5.64, 8.981, 8.187], [11.807, 10.084, 3.577], [13.171, 1.749, 4.334], [10.742, 3.697, 8.897], [5.824, 13.394, 13.217], [3.526, 12.583, 4.361], [6.648, 0.421, 5.026], [8.841, 14.044, 5.788], [1.67, 5.094, 6.897], [0.554, 8.816, 12.157], [1.335, 9.969, 1.492], [6.248, 2.605, 5.745], [8.533, 8.845, 2.003], [2.36, 1.929, 6.234], [2.826, 4.918, 1.238], [13.208, 0.332, 7.646], [0.91, 2.607, 13.389], [1.447, 7.232, 7.755], [4.021, 12.864, 10.052], [11.568, 13.804, 0.882], [1.84, 4.262, 11.989], [1.261, 12.703, 5.019], [11.82, 11.554, 7.468], [0.678, 0.001, 9.254], [8.807, 0.693, 7.956], [13.47, 1.664, 12.009], [6.017, 1.624, 10.564], [5.641, 7.884, 3.974], [4.699, 2.635, 0.346], [8.824, 10.843, 9.643], [1.044, 10.307, 4.907], [3.893, 7.958, 13.4], [5.086, 5.523, 7.013], [8.726, 5.711, 5.483], [11.786, 5.327, 11.731], [11.996, 7.425, 6.47], [8.362, 1.677, 13.958], [8.879, 11.984, 13.371], [12.368, 12.382, 11.554], [4.648, 3.26, 9.556], [5.921, 10.504, 11.623], [5.945, 6.436, 10.915], [2.601, 6.886, 9.788], [9.698, 2.076, 11.928], [5.749, 4.205, 13.073], [8.857, 8.202, 12.544]]}}, "structure_relaxed_by_dft": {"cubic_cell_side_angstrom": 14.368, "positions_angstrom": {"Ge": [[12.124, 2.774, 12.906], [9.638, 3.267, 1.101], [1.735, 8.314, 14.325], [4.71, 7.076, 8.962], [0.057, 2.215, 6.452]], "In": [[10.514, 10.48, 11.985], [13.315, 11.157, 9.634], [7.067, 7.611, 6.556], [13.09, 9.959, 5.971], [7.223, 10.087, 13.95], [10.221, 8.05, 4.394], [13.971, 11.262, 13.504]], "Sb": [[7.109, 10.541, 3.561], [7.312, 8.832, 10.445], [13.515, 8.404, 2.175], [9.879, 4.395, 11.031], [10.362, 9.364, 8.3], [5.445, 13.271, 1.561], [7.412, 4.439, 3.862], [2.381, 12.932, 8.085], [3.434, 14.283, 12.985], [13.226, 5.804, 4.871], [3.183, 9.813, 11.592], [10.252, 11.437, 1.416], [2.864, 2.608, 3.686]], "Se": [[0.622, 7.575, 4.183], [11.577, 6.278, 2.908], [13.929, 12.752, 1.314], [14.134, 4.101, 7.869], [8.735, 7.233, 8.918], [2.687, 3.025, 10.125], [4.48, 11.145, 5.856], [11.956, 2.834, 0.906], [3.495, 5.181, 3.619], [6.914, 5.782, 0.461], [9.459, 2.932, 3.427], [12.06, 8.873, 10.345], [2.409, 11.831, 13.181], [3.038, 14.294, 1.244], [6.56, 1.864, 1.607], [9.232, 5.456, 0.192], [0.409, 3.317, 3.004], [11.796, 9.713, 14.292], [8.61, 12.784, 2.937], [5.832, 14.09, 9.352], [8.714, 3.254, 7.96], [3.853, 9.096, 4.815], [5.303, 10.576, 1.336], [1.395, 10.661, 8.911], [0.854, 6.171, 0.675], [8.694, 9.731, 5.822], [5.534, 9.242, 8.304], [11.931, 10.115, 3.56], [13.398, 1.954, 4.312], [10.845, 3.961, 8.678], [5.901, 13.555, 13.373], [3.575, 12.804, 4.441], [6.883, 0.547, 5.05], [9.025, 0.188, 6.046], [1.615, 5.257, 6.849], [0.496, 8.934, 12.361], [1.384, 9.909, 1.636], [6.256, 2.716, 5.618], [8.659, 9.081, 2.025], [2.406, 1.946, 6.177], [2.949, 5.191, 1.315], [13.384, 0.381, 7.533], [1.244, 2.703, 13.564], [1.39, 7.4, 7.706], [3.949, 12.958, 10.249], [11.804, 13.586, 1.264], [1.927, 4.303, 11.953], [1.298, 12.833, 5.139], [11.922, 11.736, 7.472], [0.584, 0.07, 9.242], [8.683, 0.905, 8.231], [14.016, 1.391, 12.457], [6.052, 1.5, 10.865], [5.826, 8.008, 4.104], [4.827, 2.753, 0.238], [8.863, 11.006, 9.75], [1.024, 10.456, 4.958], [3.863, 7.994, 13.44], [5.194, 5.718, 7.151], [8.849, 5.859, 5.531], [12.227, 4.981, 12.059], [12.046, 7.566, 6.557], [8.273, 1.658, 14.318], [8.936, 12.097, 13.609], [12.441, 12.515, 11.67], [4.984, 3.313, 9.797], [5.919, 10.695, 11.703], [5.86, 6.705, 10.992], [2.475, 7.083, 9.777], [10.169, 1.885, 11.91], [5.923, 4.348, 13.256], [8.768, 8.338, 12.59]]}}, "run_times": ["melt and quench on a learned NEP in LAMMPS, and an anneal on PET-MAD-S 1.6, 6 runs (97 to 103 atoms): 1,058 to 1,696 s each on 4 vCPUs (AMD EPYC).", "r²SCAN+rVV10 relaxation in VASP, 6 runs (97 to 103 atoms): 881 to 2,306 s each on 16 vCPUs (AMD EPYC).", "r²SCAN response to a field in VASP, with no result, 2 runs: 91 to 153 s each on 16 vCPUs (AMD EPYC).", "r²SCAN+rVV10 elastic constants in VASP, 6 runs (97 to 103 atoms): 816 to 1,645 s each on 16 vCPUs (AMD EPYC).", "HSE06 levels in VASP, 4 runs (97 to 103 atoms): 178 to 279 s each on 16 vCPUs (AMD EPYC, Intel Xeon).", "r²SCAN optical spectrum in VASP, 4 runs (97 to 103 atoms): 672 to 1,467 s each on 16 vCPUs (AMD EPYC).", "r²SCAN response to a field in VASP, 2 runs (97 to 103 atoms): 2,506 to 4,132 s each on 16 vCPUs (AMD EPYC).", "r²SCAN+rVV10 force constants in VASP, 2 runs (97 to 103 atoms): 899 to 1,086 s each on 16 vCPUs (AMD EPYC, Intel Xeon)."]}